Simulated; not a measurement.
{"formula": "C14H10Cu2N6O", "space_group": "Pc", "property": "band gap", "method": {"name": "HSE06, without phonons or spin–orbit coupling, but for the values that name the coupling", "program": "dft", "known_error": "In our tests on 80 compounds of Cu or Ag, HSE06 missed the measured gap by 0.35 eV on average, and was usually too narrow."}, "notes": ["Coordinates of k are in the reciprocal axes of the conventional cell.", "The remaining notes are on the crystal's structure and ground state.", "r²SCAN binds monovalent Cu in oxides too weakly against divalent Cu and the metal, by about 0.1 eV for each Cu atom in our test against measurement. So it makes Cu₂O unstable against CuO and Cu, though the real one is stable."], "caution": "The crystal's structure or ground state is in some doubt; see the notes after the results.", "values": {"band_gap_eV": 2.17, "gap_type": "indirect", "valence_top_at": "zone-boundary point k = (0.5, 0.5, 0)", "conduction_bottom_at": "Γ", "least_direct_gap_eV": 2.2, "least_direct_gap_at": "zone-boundary point k = (0, 0.5, 0)", "band_gap_with_spin_orbit_eV": 2.15}, "structure": {"cell": {"a": 6.581, "b": 8.496, "c": 14.113, "beta": 105.77}, "sites": [["Cu", "2a", 0, 0.1659, 0], ["Cu", "2a", 0.3642, 0.3301, 0.4825], ["C", "2a", 0.237, 0.1415, 0.5016], ["C", "2a", 0.2464, 0.4703, 0.9854], ["C", "2a", 0.4755, 0.3532, 0.7866], ["C", "2a", 0.5464, 0.3605, 0.703], ["C", "2a", 0.5992, 0.1644, 0.1936], ["C", "2a", 0.5929, 0.2706, 0.8678], ["C", "2a", 0.6302, 0.2746, 0.3586], ["C", "2a", 0.6805, 0.1412, 0.1141], ["C", "2a", 0.7201, 0.2466, 0.275], ["C", "2a", 0.7309, 0.2793, 0.7012], ["C", "2a", 0.8085, 0.2691, 0.6146], ["C", "2a", 0.8397, 0.2007, 0.7871], ["C", "2a", 0.9162, 0.3054, 0.2723], ["C", "2a", 0.9817, 0.2815, 0.1882], ["O", "2a", 0.4382, 0.2911, 0.3455], ["N", "2a", 0.1434, 0.026, 0.5057], ["N", "2a", 0.1661, 0.3506, 0.994], ["N", "2a", 0.6855, 0.3, 0.5281], ["N", "2a", 0.7675, 0.2814, 0.4498], ["N", "2a", 0.7745, 0.1974, 0.869], ["N", "2a", 0.8681, 0.1998, 0.1101], ["H", "2a", 0.1309, 0.3282, 0.1822], ["H", "2a", 0.3343, 0.4146, 0.7911], ["H", "2a", 0.4621, 0.4299, 0.6401], ["H", "2a", 0.445, 0.1183, 0.1922], ["H", "2a", 0.5427, 0.2662, 0.9348], ["H", "2a", 0.5927, 0.0737, 0.0509], ["H", "2a", 0.9215, 0.2469, 0.4621], ["H", "2a", 0.9688, 0.2266, 0.6228], ["H", "2a", 0.9859, 0.1382, 0.7907], ["H", "2a", 1.0152, 0.3721, 0.333]], "relaxed_in": "r²SCAN+rVV10", "starting_structure": "a measured one from the Crystallography Open Database"}, "ground_state": {"method": "r²SCAN+rVV10", "program": "dft", "energy_above_hull_meV_per_atom": 274, "band_gap_eV": 1.1, "magnetic_order": "none"}, "notes_on_the_results": {"notes": ["The gap with spin–orbit coupling is HSE06's, less the 0.02 eV that the coupling takes from the gap in r²SCAN on this structure.", "The remaining notes are on the crystal's structure and ground state.", "The crystal's relaxation moved far from the starting structure.", "Its volume ends 6% smaller and its cell's b ends 6% shorter than in the measured structure from which it began."]}, "run_times": {"this_property": ["HSE06 single point with band energies (66 atoms, 18 k-points, bands at 6 k-points): 65 s on 32 vCPUs (AMD EPYC).", "r²SCAN single point, 2 runs (66 atoms): 14 s (16 k-points) and 35 s (60 k-points) on 16 vCPUs (AMD EPYC).", "r²SCAN single point with band energies, 2 runs (66 atoms, 16 k-points): 51 s (bands at 41 k-points) and 63 s (bands at 63 k-points) on 16 vCPUs (AMD EPYC).", "r²SCAN+SOC single point with band energies (66 atoms, 16 k-points, with a search for the band edges over many further k-points): 3.7 min on 16 vCPUs (AMD EPYC).", "Together these used 2.3 vCPU-hours.", "Of these, the runs added for a study of the band edges with spin–orbit coupling (methods run: r²SCAN, r²SCAN+SOC) used 1.7 vCPU-hours.", "A calculation may also rest on runs that weren't added for it."]}}